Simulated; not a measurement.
{"formula": "Sr8Pd5Pt", "space_group": "I-4", "property": "Bader charges", "method": {"name": "r²SCAN, with Bader's analysis of the density", "program": "our DFT code", "known_error": "In our tests on over 100 crystals, our DFT code's and VASP's mean charges of an element differed by 0.01 e in the median, and by about 0.3 e at most, in perchlorates, where our DFT code's match a calculation with all the electrons."}, "notes": ["A Bader charge is not an oxidation state: in a salt it's usually smaller, and in an alloy it also counts how the atoms share the space.", "Our own script averages the atoms' charges, and gives any maximum of the density on a bond between two like atoms of a non-metal or metalloid to those atoms.", "Electrons between the atoms, as in an electride, count as an atom's unless the density has a maximum there.", "The values leave out spin–orbit coupling."], "structure": {"cell": {"a": 9.351, "c": 9.328}, "sites": [["Sr", "8g", 0.0631, 0.3164, 0.9441], ["Sr", "8g", 0.0657, 0.1866, 0.3109], ["Pd", "2a", 0, 0, 0], ["Pd", "8g", 0.1232, 0.2499, 0.628], ["Pt", "2c", 0, 0.5, 0.25]], "relaxed_in": "r²SCAN", "starting_structure": "a calculated one from the Alexandria database"}, "values": {"mean_charges_e": {"Sr": 1.28, "Pd": -1.67, "Pt": -1.88}, "mean_basin_volumes_Å3": {"Sr": 21.0, "Pd": 39.8, "Pt": 41.2}}, "ground_state": {"method": "r²SCAN", "program": "our DFT code", "energy_above_hull_meV_per_atom": 48, "magnetic_order": "none"}, "run_times": {"this_property": ["Our DFT code, r²SCAN single point with Bader charges (14 atoms, 6×6×6 k-mesh): 23 s on 16 vCPUs (AMD EPYC)."]}}